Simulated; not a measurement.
{"formula": "Sr4Bi2O", "space_group": "P2_1/m", "property": "Seebeck coefficient against doping and temperature", "of": {"carriers": "electrons"}, "method": {"name": "Boltzmann equation at a constant relaxation time, on r²SCAN's bands with spin–orbit coupling and without rVV10", "program": "The DFT code and BoltzTraP2 26.3.1", "known_error": "In our tests on 18 doped crystals with gaps under 1 eV in r²SCAN, it missed 76 measured coefficients by 24 μV/K in the median, and nine in ten by under 100. Our checks add no k-points between the lines that a note describes, so a value can occasionally be off by several times what they show, above all where many bands cross near an edge, as in a supercell."}, "notes": ["The undoped values hang on the gap, and the coefficient above all on the assumption that electrons and holes have the same relaxation time. At 300 K they hold only for a perfect crystal, since a real one's defects can outnumber so few carriers.", "Each mass is that of one parabolic band with as many electrons and the same conductivity or Seebeck coefficient. Those are of the electrons alone, and count the undoped crystal's own among them.", "The values without an axis are for grains of all orientations side by side. In so low a symmetry the axes are the conductivity's principal ones, which are found anew at each doping and temperature.", "While one sign of carrier conducts, the coefficient depends on how the relaxation time changes with energy, and not on its length. The second set of values has scattering in proportion to the density of states, which in doped crystals missed measurements by more, nearly always falling short, and sometimes had the wrong sign.", "Doping only moves the Fermi level in the static crystal's bands, which is crude at 10²¹ per cm³. Phonon drag and polarons are left out, and whether the crystal can be so doped or so heated isn't calculated.", "The remaining notes are on the crystal's structure and ground state.", "The ground state's two gaps alone don't show whether spin–orbit coupling has inverted the bands.", "Without spin–orbit coupling, the gap in r²SCAN+rVV10 of a compound of Pb, Bi or Po can be far wider than the real one, as it is in PbTe and Bi₂Te₃.", "With spin–orbit coupling a gap in r²SCAN+rVV10 is usually too narrow, unless the bands are inverted, so it needn't be nearer the real one than the gap without."], "caution": "Some of these results are doubtful; see the notes after them.", "values": {"net_doping_per_cm3": [1e+18, 1e+19, 1e+20, 1e+21], "seebeck_coefficient_microvolt_per_K": {"300 K": [-186, -74, -33, null], "600 K": [-170, -144, -75, null], "900 K": [-114, -165, -123, null]}, "seebeck_coefficient_with_scattering_by_density_of_states_microvolt_per_K": {"300 K": [-115, -13, 12, null], "600 K": [-151, -51, 21, null], "900 K": [-118, -85, 8, null]}, "seebeck_coefficient_by_axis_microvolt_per_K": {"best conducting": {"300 K": [-192, -81, -40, null], "600 K": [-208, -157, -91, null], "900 K": [-180, -207, -150, null]}, "second": {"300 K": [-188, -75, -26, null], "600 K": [-211, -143, -54, null], "900 K": [-162, -171, -87, null]}, "third": {"300 K": [-174, -58, -26, null], "600 K": [-37, -112, -67, null], "900 K": [72, -44, -107, null]}}, "conductivity_over_relaxation_time_1e18_per_ohm_m_s": {"300 K": [0.27, 1.8, 8.7, null], "600 K": [0.39, 1.6, 7.8, null], "900 K": [1.0, 1.5, 6.6, null]}, "conductivity_over_relaxation_time_by_axis_1e18_per_ohm_m_s": {"best conducting": {"300 K": [0.32, 2.4, 13, null], "600 K": [0.47, 2.1, 12, null], "900 K": [1.3, 2.1, 11, null]}, "second": {"300 K": [0.32, 2.2, 9.9, null], "600 K": [0.43, 1.9, 8.6, null], "900 K": [1.0, 1.7, 6.8, null]}, "third": {"300 K": [0.17, 0.94, 2.8, null], "600 K": [0.26, 0.77, 2.7, null], "900 K": [0.72, 0.81, 2.4, null]}}, "undoped_seebeck_coefficient_microvolt_per_K": {"300 K": -167, "600 K": -119, "900 K": -101}, "undoped_seebeck_coefficient_with_scattering_by_density_of_states_microvolt_per_K": {"300 K": -303, "600 K": -170, "900 K": -122}, "undoped_seebeck_coefficient_by_axis_microvolt_per_K": {"best conducting": {"300 K": null, "600 K": -135, "900 K": -167}, "second": {"300 K": -249, "600 K": -193, "900 K": -156}, "third": {"300 K": null, "600 K": 8, "900 K": 83}}, "undoped_conductivity_over_relaxation_time_1e18_per_ohm_m_s": {"300 K": 0.019, "600 K": 0.3, "900 K": 0.97}, "undoped_conductivity_over_relaxation_time_by_axis_1e18_per_ohm_m_s": {"best conducting": {"300 K": 0.023, "600 K": 0.36, "900 K": 1.2}, "second": {"300 K": 0.021, "600 K": 0.32, "900 K": 0.99}, "third": {"300 K": 0.014, "600 K": 0.24, "900 K": 0.72}}, "undoped_carriers_of_each_sign_per_cm3": {"300 K": 4.8e+16, "600 K": 1.2e+18, "900 K": 6e+18}, "fermi_level_above_the_conduction_band_bottom_eV": {"300 K": [0.03, 0.15, 0.38, null], "600 K": [-0.01, 0.11, 0.35, null], "900 K": [0.01, 0.07, 0.29, null]}, "conductivity_mass_in_electron_masses": {"300 K": [0.1, 0.15, 0.32, null], "600 K": [0.15, 0.18, 0.36, null], "900 K": [0.23, 0.25, 0.43, null]}, "seebeck_mass_in_electron_masses": {"300 K": [0.086, 0.12, 0.24, null], "600 K": [0.11, 0.14, 0.28, null], "900 K": [0.17, 0.19, 0.34, null]}, "highest_power_factor_over_relaxation_time_1e10_W_per_m_K2_s": {"300 K": 1.6, "600 K": 8.4, "900 K": 18}, "doping_at_that_power_factor_per_cm3": {"300 K": 3e+20, "600 K": 4e+20, "900 K": 5e+20}, "seebeck_coefficient_at_that_power_factor_microvolt_per_K": {"300 K": -34, "600 K": -74, "900 K": -102}, "with_a_coefficient_of_at_least_100_microvolt_per_K": {"highest_power_factor_over_relaxation_time_1e10_W_per_m_K2_s": {"300 K": 1.0, "600 K": 3.7}, "doping_at_that_power_factor_per_cm3": {"300 K": 4e+18, "600 K": 3e+19}, "seebeck_coefficient_at_that_power_factor_microvolt_per_K": {"300 K": -113, "600 K": -101}}, "gap_of_these_bands_eV": 0.17}, "structure": {"cell": {"a": 7, "b": 7.338, "c": 9.875, "beta": 110.8}, "sites": [["Sr", "2e", 0.0744, 0.25, 0.3461], ["Sr", "2e", 0.1292, 0.25, 0.953], ["Sr", "4f", 0.4925, 0.5085, 0.7327], ["Bi", "2e", 0.6936, 0.25, 0.0342], ["Bi", "2e", 0.8046, 0.25, 0.5829], ["O", "2e", 0.2852, 0.25, 0.2097]], "relaxed_in": "r²SCAN+rVV10", "starting_structure": "a calculated one from the Alexandria database"}, "ground_state": {"method": "r²SCAN+rVV10", "program": "dft", "energy_above_hull_meV_per_atom": 85, "magnetic_order": "none"}, "notes_on_the_results": {"notes": ["The undoped crystal's own electrons and holes change the coefficient by 10 μV/K or more up to 10¹⁸ per cm³ at 600 K and up to 10¹⁹ at 900 K, and the second set's often at heavier doping and lower temperature too. Those values hang on the gap, and on giving electrons and holes the same relaxation time. r²SCAN usually makes a gap too narrow. HSE06 gives these bands a gap of 0.14 eV.", "The bands have a gap of 0.17 eV, against a gap of 0.54 eV without spin–orbit coupling.", "Within 0.3 eV of their bottom, the conduction bands have minima at Γ (one valley).", "The sums count the calculated bands' states within 1.2 eV of the band edges, with BoltzTraP2's limit on the Fermi function's argument (fd._FD_XMAX) set to 60. For the second set, our script finds the mean squared velocity at each energy in bins of 0.005 meV, on up to eight randomly shifted k-meshes.", "BoltzTraP2 interpolated the bands from 505 k-points that symmetry leaves distinct, and misses further points near the edges by about 1 meV. The crystal's lattice planes lie up to 9.2 Å apart, so each k-point near a band edge was put on a line of 12 across the zone, at right angles to those planes. As a check, the sums were repeated with lines of half as many, and with a Fourier series that is smoother from one line to the next, and on a coarser mesh of the interpolated bands, each time with other random shifts. That changes the given tables of Seebeck coefficients and conductivities by 5% or less, with a coefficient's size taken as at least 86 μV/K and at most 500. Any that it changes by over 5%, or doesn't give, is null, as is an axis's coefficient wherever its conductivity is. So is any mass or power factor that rests on one, or itself changes by over 10%, or whose best doping isn't settled.", "A Seebeck coefficient is also null where the Fermi level would lie over 0.5 eV beyond the gap, which wasn't calculated.", "The highest power factor is sought among the dopings of 10¹⁷ to 10²¹ per cm³ that give the coefficient the carriers' own sign, and leave the Fermi level within 0.5 eV of the gap. At 300, 600 and 900 K it is still rising at one of those limits. At 300 and 600 K its coefficient is under 100 μV/K in size, so the carriers' own conduction of heat would leave a poor thermoelectric.", "The remaining notes are on the crystal's structure and ground state.", "The crystal lies 85 meV per atom above another structure of this formula, one from the Materials Project in space group I4mm."]}, "run_times": {"this_property": ["r²SCAN single point (14 atoms, 24 k-points): 15 s on 4 vCPUs (AMD EPYC).", "r²SCAN single point (14 atoms, 90 k-points): 16 s on 16 vCPUs (AMD EPYC).", "r²SCAN single point with band energies (14 atoms, 60 k-points, bands at 101 k-points): 22 s on 16 vCPUs (AMD EPYC).", "r²SCAN single point with band energies (14 atoms, 60 k-points, bands at 5 k-points): 24 s on 4 vCPUs (AMD EPYC).", "r²SCAN+SOC single point with band energies, 4 runs (14 atoms, 54 k-points): from 19 s (bands at 26 k-points) to 66 s (bands at 48 k-points) on 16 vCPUs, summing to 2.9 min.", "r²SCAN+SOC single point with band energies, 2 runs (14 atoms, 54 k-points): 2.0 min (bands at 190 k-points) and 2.4 min (bands at 189 k-points) on 16 vCPUs (Intel Xeon).", "BoltzTraP2, band interpolation and Boltzmann transport, 4 runs (14 atoms, 7 bands): from 13 s to 28 s (both of those: 505 irreducible k-points) on 4 vCPUs (AMD EPYC), summing to 87 s.", "BoltzTraP2, band interpolation and search for valleys (14 atoms, 7 bands, 132 irreducible k-points): 6 s on 4 vCPUs (AMD EPYC).", "Together these used 2.3 vCPU-hours."]}}